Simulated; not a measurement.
{"formula": "GdNiGe2", "space_group": "Cmcm", "property": "magnetic ground state among collinear orders", "method": {"name": "r²SCAN", "program": "dft", "known_error": "On compounds whose moments are Gd's in our tests, it told rightly whether a magnet has a net moment or is an antiferromagnet in 74 of 88, and gave a net moment to 14 of the 68 antiferromagnets. Its competing phases and elements may have used one too. Put on one zero, their energies agreed within 0.13 meV per atom in nine of ten, but about one magnetic run in fifty ended in another state."}, "notes": ["The moments are spins alone, and a site's is that within a sphere whose radius is about 0.4 of its atom's shortest bond.", "r²SCAN can choose the wrong magnetic order in a metal."], "caution": "Some of these results are doubtful; see the notes after them.", "values": {"magnetic_order": "antiferromagnetic", "kind_of_order_is_decided_in_this_method": true, "net_moment_μB_per_formula_unit": 0.0, "site_moments_μB": {"Gd": [7.09, -7.09]}, "list_of_orders": [{"order": "the ground state's order (spins opposed in 1/3 of the Gd–Gd pairs at 4.14 Å and all at 5.56 Å)", "energy_meV_per_magnetic_atom": -6.1}, {"order": "spins opposed in 1/3 of the Gd–Gd pairs at 4.14 Å and none at 5.56 Å", "energy_meV_per_magnetic_atom": -5.1}, {"order": "spins opposed in 1/3 of the Gd–Gd pairs at 4.14 Å and half at 5.56 Å", "energy_meV_per_magnetic_atom": -5.0}, {"order": "spins opposed in 5/6 of the Gd–Gd pairs at 4.14 Å and half at 5.56 Å", "energy_meV_per_magnetic_atom": -1.1}, {"order": "parallel spins", "energy_meV_per_magnetic_atom": 0}]}, "structure": {"cell": {"a": 4.134, "b": 16.656, "c": 4.143}, "sites": [["Gd", "4c", 0, 0.1085, 0.25], ["Ni", "4c", 0, 0.32, 0.25], ["Ge", "4c", 0, 0.4579, 0.25], ["Ge", "4c", 0, 0.7493, 0.25]], "relaxed_in": "r²SCAN", "starting_structure": "a calculated one from the Open Quantum Materials Database"}, "ground_state": {"method": "r²SCAN", "program": "dft", "energy_above_hull_meV_per_atom": 0}, "notes_on_the_results": {"notes": ["By their coarse meshes of k-points, the list's energies can be several meV off.", "Learned potentials relaxed some other structures of this formula and put them higher, and DFT didn't calculate them, so one may still be lower.", "Spins are parallel out to 4.14 Å, and opposed in all of the Gd–Gd pairs at 4.17 Å and in all at 5.55 Å. The spins form alternating (010) layers, 3.6 to 4.7 Å apart.", "This is the lowest state found from eight collinear starts. The list's distances and energies, per Gd, are from rougher runs with fewer k-points, on the structure relaxed from parallel spins. With the two compared states relaxed and with the full k-points, this state lies 9.4 meV per Gd below parallel spins. The list leaves out further states, from −0.3 up."]}}